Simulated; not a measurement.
{"formula": "Rb2ZnGeCl6", "space_group": "R-3", "property": "refractive index and optical absorption", "method": {"name": "r²SCAN+rVV10 by independent particles, moved to HSE06's gap, without excitons, local fields, phonons or spin–orbit coupling", "program": "dft", "known_error": "In our tests on 54 crystals with direct gaps over 1.2 eV, it missed the refractive index measured below the gap by 3% on average, while Abbe numbers were about a quarter too high, and absorption near the edge was often only half the measured."}, "notes": ["The onsets share the error of HSE06's gap. In our tests on 31 oxides and halides of Zn, Cd, Ga, In, Ge, Sn or Sb, HSE06's gap was nearly always narrower than the measured one, by 0.55 eV on average.", "Coordinates of k are in the reciprocal axes of the conventional cell.", "The remaining notes are on the crystal's structure and ground state.", "The gap of a halide in r²SCAN+rVV10 is typically 25 to 35% too narrow, by our tests."], "structure": {"cell": {"a": 7.15, "c": 17.446}, "sites": [["Rb", "6c", 0, 0, 0.25], ["Zn", "3a", 0, 0, 0], ["Ge", "3b", 0, 0, 0.5], ["Cl", "18f", 0.011, 0.4857, 0.7474]], "relaxed_in": "r²SCAN+rVV10", "starting_structure": "a calculated one from the Alexandria database"}, "values": {"refractive_index_at_long_wavelengths": 1.97, "electronic_permittivity": 3.89, "refractive_index_at_589_nm": 2.06, "birefringence_at_long_wavelengths": 0.003, "birefringence_at_589_nm": 0.003, "abbe_number": 13, "onset_of_direct_absorption_at_1_per_μm_eV": 3.61, "onset_above_band_gap_eV": 0.89, "onset_of_direct_absorption_at_10_per_μm_eV": 3.61, "direct_absorption_at_589_nm_per_μm": 0, "efficiency_of_an_ideal_solar_cell_0.5_μm_thick_by_direct_absorption_percent": 0.6}, "ground_state": {"method": "r²SCAN+rVV10", "program": "dft", "energy_above_hull_meV_per_atom": 40, "magnetic_order": "none"}, "notes_on_the_results": {"notes": ["Every transition is moved up by 0.64 eV, which makes the least direct gap 3.61 eV, as in HSE06. The band gap in HSE06 is 2.72 eV, and without phonons nothing is absorbed between the two.", "The transition across r²SCAN+rVV10's least direct gap, at a point near k = (0.41, 0.13, 0.64), is allowed: its Kane energy 2|p|²/m is 2.88 eV, as a mean over polarisations (3.8 across c and 1.1 along c).", "Up to 11 eV, the mean ε₂, smoothed by 0.1 eV, has peaks of 4.3 at 3.8 eV, 4.5 at 5.2 eV, 3.4 at 6.7 eV and 5.2 at 10.0 eV.", "Sunlight (AM1.5G) offers 3.8 mA/cm² above the band gap of 2.72 eV, of which a film 500 nm thick on a mirror, with no reflection at its front, absorbs 0.3 by direct transitions. With only the radiative loss of a perfect absorber with that gap, a film's efficiency would be 0.6%. With so indirect a gap a real film also absorbs with a phonon's help, as silicon does, and could be far more efficient.", "The remaining notes are on the crystal's structure and ground state.", "The crystal's relaxation began in space group R3 with 10 atoms in the primitive cell, and ended within 0.03 Å of the higher symmetry of space group R-3."]}, "run_times": {"this_property": ["HSE06 single point with band energies (10 atoms, 50 k-points, bands at 3 k-points): 33 s on 16 vCPUs (Intel Xeon).", "r²SCAN+rVV10 single point with independent-particle optics (10 atoms, 4×4×4 k-mesh, 90 bands, k·p interpolation between the k-points): 43 s on 4 vCPUs (Intel Xeon).", "r²SCAN+rVV10 single point with independent-particle optics (10 atoms, 4×4×4 k-mesh, 1 k-point for the optics, 21 empty bands): 49 s on 4 vCPUs (Intel Xeon).", "Together these used 15 vCPU-minutes."]}}